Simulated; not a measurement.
{"formula": "Hf6RuIr5", "space_group": "P2/m", "property": "electric field gradients and quadrupole couplings", "method": {"name": "r²SCAN", "program": "dft", "known_error": "These runs use's own PAW data, which differ from the ground state's."}, "notes": ["The gradients are for atoms at rest. Vzz is the tensor's principal value of largest size. A coupling is the size of eQVzz/h, for the isotope's tabulated quadrupole moment Q (Stone, IAEA, INDC(NDS)-0833, 2021). A site's number counts its element's sites in the structure's order.", "Spin–orbit coupling is left out, which can move the gradients at and beside Hf and Ir. In our tests it moved some heavy elements' by next to nothing, and Bi's in Bi₂Se₃ by over half."], "caution": "Some of these results are doubtful; see the notes after them.", "values": {"sites": {"Hf1": {"Vzz_1e21_V_per_m2": -6.56, "asymmetry": 0.31, "isotope": "177Hf", "quadrupole_coupling_size_MHz": 534, "highest_NQR_line_MHz": 113}, "Hf2": {"Vzz_1e21_V_per_m2": -4.88, "asymmetry": 0.53, "isotope": "177Hf", "quadrupole_coupling_size_MHz": 398, "highest_NQR_line_MHz": 82.7}, "Ru": {"Vzz_1e21_V_per_m2": 5.13, "asymmetry": 0.43, "isotope": "101Ru", "quadrupole_coupling_size_MHz": 57.1, "highest_NQR_line_MHz": 16.6}, "Ir1": {"Vzz_1e21_V_per_m2": -13.1, "asymmetry": 0.92, "Vzz_axis": "along b (towards a neighbouring Ru)", "isotope": "191Ir", "quadrupole_coupling_size_MHz": 259, "highest_NQR_line_MHz": 147}, "Ir2": {"Vzz_1e21_V_per_m2": -18.3, "asymmetry": 0.06, "Vzz_axis": "at 61° to its shortest bond (to Hf)", "isotope": "191Ir", "quadrupole_coupling_size_MHz": 362, "highest_NQR_line_MHz": 181}, "Ir3": {"Vzz_1e21_V_per_m2": -12.6, "asymmetry": 0.15, "Vzz_axis": "at 59° to its shortest bond (to Hf)", "isotope": "191Ir", "quadrupole_coupling_size_MHz": 249, "highest_NQR_line_MHz": 125}}}, "structure": {"cell": {"a": 4.732, "b": 6.201, "c": 7.32, "beta": 104.92}, "sites": [["Hf", "2i", 0, 0.2502, 0], ["Hf", "4o", 0.3587, 0.2499, 0.6626], ["Ru", "1d", 0.5, 0, 0], ["Ir", "1e", 0.5, 0.5, 0], ["Ir", "2m", 0.1183, 0, 0.317], ["Ir", "2n", 0.1148, 0.5, 0.3179]], "relaxed_in": "r²SCAN", "starting_structure": "a calculated one from the Alexandria database"}, "ground_state": {"method": "r²SCAN", "program": "dft", "energy_above_hull_meV_per_atom": 73, "magnetic_order": "none"}, "notes_on_the_results": {"notes": ["By Löwdin's projections in the DFT code, Ir1's d orbitals hold 7.96 electrons, and dxy + dx²−y² − (dxz + dyz)/2 − dz² is +0.02, with z along the axis of Vzz; Ir2's d orbitals hold 7.97 electrons, and dxy + dx²−y² − (dxz + dyz)/2 − dz² is −0.10, with z along the axis of Vzz; Ir3's d orbitals hold 8.00 electrons, and dxy + dx²−y² − (dxz + dyz)/2 − dz² is −0.07, with z along the axis of Vzz. These counts move charge from anions to cations, so they compare only between sites with like neighbours, and to about 0.03 electron. A positive imbalance makes Vzz more positive, but uneven p orbitals, which aren't counted, often outweigh it.", "The gradient at Ir1, Ir2 and Ir3 is less sure than the known error says.", "At Hf1, Hf2 and Ru, a coarser mesh of k-points may change the gradient by up to a quarter, or by 0.04 × 10²¹ V/m² where it is small.", "Where the asymmetry is near 1, Vzz's sign and axis say little."]}, "run_times": {"this_property": ["r²SCAN single point with electric field gradients (12 atoms, 924 k-points): 65 s on 16 vCPUs (Intel Xeon).", "r²SCAN single point with electric field gradients on a coarser k-mesh as a check (12 atoms, 420 k-points): 2.8 min on 4 vCPUs (Intel Xeon).", "r²SCAN single point (12 atoms, 420 k-points): 71 s on 16 vCPUs (Intel Xeon).", "Together these used 47 vCPU-minutes."]}}